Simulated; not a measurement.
{"material": "amorphous Mg₄₄Al₃₄B₁₄Si₈ oxide", "nominal_atomic_percent": {"Al": 14.66, "B": 6.03, "Mg": 18.97, "O": 56.9, "Si": 3.45}, "how_its_cells_were_made": "The learned potential PET-MAD-S 1.6 cooled 6 melts of about 100 atoms (starting temperature 3300 to 3600 K) at 92 to 100 K/ps, with its pressure corrected to DFT's, to 45% of their starting temperature, and then to 300 K in a few ps. VASP, in r²SCAN+rVV10 without spin, then relaxed each glass's atoms and volume at 0 K. Springs kept the hot anions from pairing. So fast a quench leaves more disorder than a real glass has, and the composition may really crystallise or unmix.", "cell": "Number 3 of 6. One cell's values scatter about the glass's.", "atoms_in_the_cell": {"Al": 14, "B": 6, "Mg": 19, "O": 55, "Si": 3}, "structure": {"method": "A learned potential's quench, last relaxed in r²SCAN+rVV10 by our DFT code.", "cubic_cell_side_angstrom": 10.109, "positions_angstrom": {"Al": [[4.94, 5.58, 2.33], [1.65, 9.17, 5.18], [1.49, 6.92, 6.57], [5.05, 0.79, 4.27], [7.24, 6.16, 3.97], [10.06, 1.66, 6.62], [4.14, 7.62, 10.04], [4.22, 2.66, 1.51], [2.7, 4.86, 0.0], [1.6, 7.61, 1.38], [6.74, 6.44, 9.16], [6.1, 8.15, 2.48], [8.14, 1.47, 4.19], [4.37, 0.81, 9.02]], "B": [[0.08, 0.4, 3.1], [0.19, 7.44, 9.31], [7.5, 9.08, 0.37], [3.5, 8.85, 3.05], [3.28, 1.52, 6.37], [6.92, 4.32, 6.72]], "Mg": [[2.02, 0.73, 1.42], [1.52, 9.64, 8.02], [8.6, 6.4, 1.02], [4.32, 8.86, 7.02], [9.63, 4.3, 8.84], [7.2, 1.29, 1.27], [6.95, 0.8, 7.03], [2.01, 2.49, 8.99], [7.6, 3.83, 1.45], [3.99, 6.54, 4.8], [6.05, 3.56, 3.9], [4.31, 5.49, 7.49], [0.72, 3.15, 1.89], [9.21, 8.07, 3.92], [9.21, 4.28, 5.71], [1.92, 4.2, 6.81], [2.9, 3.4, 3.93], [6.51, 3.25, 9.06], [9.16, 7.08, 6.69]], "O": [[0.29, 5.53, 6.78], [2.53, 2.43, 2.28], [5.62, 6.99, 3.75], [5.88, 1.43, 8.48], [9.82, 6.21, 9.57], [3.05, 4.32, 8.48], [2.99, 8.22, 4.13], [4.02, 9.15, 9.11], [7.63, 2.4, 2.86], [2.89, 2.69, 5.81], [1.25, 3.88, 0.15], [7.38, 5.06, 9.98], [5.77, 4.24, 7.43], [3.12, 1.21, 7.73], [3.96, 0.52, 5.65], [2.83, 8.88, 1.82], [5.01, 7.19, 1.41], [9.23, 2.34, 5.24], [8.82, 0.94, 7.72], [3.49, 1.56, 0.2], [6.64, 1.09, 5.05], [0.51, 8.32, 0.24], [4.79, 2.2, 3.3], [6.62, 9.48, 1.35], [0.41, 7.89, 8.02], [4.18, 4.87, 3.78], [0.11, 1.24, 2.04], [6.96, 4.66, 5.34], [1.01, 0.36, 6.25], [1.09, 4.3, 3.7], [7.68, 7.57, 5.28], [6.29, 9.13, 7.01], [0.61, 2.96, 7.58], [0.74, 0.86, 9.41], [8.62, 2.52, 9.91], [6.61, 4.98, 2.67], [4.01, 4.49, 1.16], [7.82, 7.42, 2.63], [9.38, 4.71, 1.9], [2.62, 6.67, 0.27], [8.34, 10.1, 10.11], [5.1, 7.06, 6.33], [0.44, 7.83, 5.35], [2.49, 8.44, 6.7], [9.03, 5.71, 4.27], [8.08, 3.94, 7.34], [7.44, 6.77, 7.57], [5.03, 6.6, 8.95], [2.81, 5.82, 6.2], [4.77, 9.48, 3.17], [7.53, 7.82, 10.01], [0.62, 6.84, 2.61], [5.92, 2.68, 0.82], [8.97, 10.09, 3.67], [1.22, 9.95, 3.59]], "Si": [[9.24, 1.13, 9.31], [6.58, 7.65, 6.49], [0.06, 5.38, 3.15]]}}, "density": {"method": "The volume that VASP's r²SCAN+rVV10 gave after the learned potential's quench.", "known_error": "It was 4% from the measured density (root mean square) in 45 oxide glasses and dense films.", "g_per_cm3": 3.0}, "thermal_conductivity": {"method": "Calculated by the harmonic theory of Allen and Feldman, in r²SCAN+rVV10 without spin, by our plane-wave PAW DFT code. That relaxed the cell's atoms again at its volume, to 0.003 eV/Å, and found its force constants by perturbation theory, at 500 eV and Γ. They were interpolated to 4×4×4 wavevectors, with the long-ranged forces of the Born charges. A mode's diffusivity sums its couplings to the others by the heat flux, and we gave that sum's delta function a Gaussian's standard deviation of 1.5 meV, which is four spacings of the lower half of the modes. The modes have Bose–Einstein statistics, and the structure is frozen at every temperature. Anharmonicity, the long free paths of sound waves, any electrons' heat and a film's interfaces are left out.", "known_error": "It usually reads low, and it failed its check on films. For about 55 bulk oxide glasses at room temperature, it gave a median 0.8 of the measured value, and 0.65 to 1.1 for eight in ten. About a quarter of those were measured as diffusivities, which we multiplied by our own heat capacities. For 19 oxide and nitride films the median was 0.8 too, but that range was 0.5 to 1.6, and it predicted the changes between one laboratory's films no better than assuming none. In–Zn and In–Ga–Zn oxides read 0.45 to 0.75, and no oxide of Hf or Zr could be checked. Other temperatures are nearly unchecked, and the cold values can be much lower still, as Si₃N₄'s was at 100 K.", "at_300_k_w_per_m_k": 1.35, "along_x_y_and_z_at_300_k_w_per_m_k": [1.35, 1.4, 1.31], "by_temperature_w_per_m_k": {"100 K": 0.577, "150 K": 0.881, "200 K": 1.1, "250 K": 1.25, "300 K": 1.35, "400 K": 1.48, "500 K": 1.56, "600 K": 1.6}}, "dielectric_response": {"method": "Perturbation theory in r²SCAN+rVV10 by our DFT code, on a shifted 2×2×2 mesh, with the ions' part from the harmonic modes at Γ. One soft mode can dominate that part in a cell.", "known_error": "These weren't themselves checked against measurements. In 356 oxide cells both constants were a median 2% above those of a method in VASP, whose static constant erred by about 25% against measured oxides. That one was 1.6 to 1.8 times too high for five of nine films with much La or Zr, and only 0.4 to 0.6 of the four highest measured constants, those of Nb₂O₅, SrTa₂O₆, LaLuO₃ and a bismuth borate.", "electronic_dielectric_constant": 2.75, "static_dielectric_constant": 9.34, "mean_born_charges_e": {"Al": 2.69, "B": 2.11, "Mg": 2.03, "O": -1.78, "Si": 3.05}}, "run_times": ["r²SCAN+rVV10 relaxation, perturbation theory with a field and Allen–Feldman sums in our DFT code (97 atoms): 373 s on 16 vCPUs (AMD EPYC)."]}